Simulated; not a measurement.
{"formula": "RbCoBr4", "space_group": "I4_1/amd", "property": "relaxed structure and formation energy", "method": {"name": "r²SCAN+U+rVV10 (U = 2.3 eV on Co)", "program": "dft", "known_error": "On oxides and halides with a U in our tests, it missed measured formation enthalpies by 0.03 eV per atom and volumes by 2% on average. Its competing phases and elements may have used any of our builds. Put on one zero, their energies agreed within 0.13 meV per atom in nine of ten, but about one magnetic run in fifty ended in another state."}, "notes": ["A learned potential took the relaxation's first steps, and DFT finished it. No distortion of lower symmetry was looked for, except any that an order of spins or orbitals brings, so the crystal may be unstable against one.", "The hull is built from a list of measured and predicted phases of these elements, in the same method. Most of those were relaxed by a learned potential and then loosely by DFT, which in a few left the potential's cell as it was.", "The energies of the metals with a U, and of O₂, F₂ and Cl₂, each have a shift that is fitted to measured formation enthalpies.", "The formation energy is relative to bcc Rb, Co's fitted energy and solid Br₂.", "Our list of phases has no other structure of this formula, so none was compared.", "In our tests on five chlorides and bromides, the gap in r²SCAN with a U was up to 1.5 eV too narrow.", "r²SCAN+U+rVV10 can choose the wrong magnetic order, or give one to a crystal that really has none."], "caution": "Some of these results are doubtful; see the notes after them.", "values": {"formation_energy_eV_per_atom": -0.871, "energy_above_hull_meV_per_atom": 164, "band_gap_eV": 1.16, "gap_is_direct": false, "least_direct_gap_eV": 1.21, "density_g_per_cm3": 3.36, "volume_Å3_per_atom": 38.26, "magnetic_order": "antiferromagnetic", "kind_of_order_is_decided_in_this_method": true, "net_moment_μB_per_formula_unit": 0.0, "dimensions_of_bonding": 3, "is_polar": false, "nearest_neighbours_Å": {"Co–Br": 2.32, "Rb–Br": 3.41}, "neighbours": {"Rb": "8 Br (4 at 3.41 and 4 at 3.45 Å) [RbBr₈ triangular dodecahedron]", "Co": "4 Br at 2.32 Å [CoBr₄ tetrahedron]", "Br": "1 Co at 2.32 Å and 2 Rb at 3.41 and 3.45 Å"}, "lowest_mixture_of_other_formulas": [{"formula": "CoBr2", "space_group": "P-3m1", "share_of_atoms": 0.375, "formation_energy_eV_per_atom": -0.68}, {"formula": "RbBr3", "space_group": "Pnma", "share_of_atoms": 0.333, "formation_energy_eV_per_atom": -1.063, "structure_is_by_analogy": true}, {"formula": "Rb2CoBr4", "space_group": "P2_1/m", "share_of_atoms": 0.292, "formation_energy_eV_per_atom": -1.459, "structure_is_by_analogy": true}], "energy_above_that_mixture_meV_per_atom": 164}, "structure": {"origin_choice": 2, "cell": {"a": 10.496, "c": 8.335}, "sites": [["Rb", "4a", 0, 0.75, 0.125], ["Co", "4b", 0, 0.25, 0.375], ["Br", "16h", 0, 0.0666, 0.2191]], "relaxed_in": "r²SCAN+U+rVV10 (U = 2.3 eV on Co)", "before_relaxation": {"source": "a calculated one from the Alexandria database", "space_group": "I4_1/amd", "origin_choice": 2, "cell": {"a": 10.903, "c": 8.755}, "sites": [["Rb", "4a", 0, 0.75, 0.125], ["Co", "4b", 0, 0.25, 0.375], ["Br", "16h", 0, 0.0772, 0.2182]]}}, "notes_on_the_results": {"notes": ["Occupations of the d shells' natural orbitals, out of 1 for each spin, with U = 2.3 eV on Co: Co, majority 1.00 × 5 and minority 1.00, 0.51, 0.25, 0.22 × 2.", "The electrons with a U may settle in several states, and this is the lowest that a search found in this cell.", "The band gap is indirect, from a point near k = (0.5, 0.47, 0.5) to the zone-boundary point k = (1, 0, 0). The least direct gap lies at a point near k = (0.5, 0.47, 0.5). Here k is in the reciprocal axes of the conventional cell."]}, "run_times": {"relaxation_and_ground_state": ["The learned potential PET-OMat, first guess at the structure, which DFT may not use (12 atoms): 6 s on 4 vCPUs (Intel Xeon).", "r²SCAN+U+rVV10 single point, 10 runs (12 atoms, spin-polarised): from 23 s to 39 s (both of those: 3×3×3 k-mesh) on 4 vCPUs (Intel Xeon), summing to 5.0 min.", "r²SCAN+U+rVV10 single point, 3 runs (24 atoms, 16 k-points, spin-polarised, light settings): 18 to 22 s each on 16 vCPUs (Intel Xeon), summing to 60 s.", "r²SCAN+U+rVV10 search for the lowest filling of the orbitals, 3 runs (12 atoms, 2×2×2 k-mesh, spin-polarised, light settings): 2.0 to 14 min each on 4 vCPUs (Intel Xeon), summing to 30 min.", "r²SCAN+U+rVV10 relaxation, 5 runs (12 atoms, spin-polarised): from 11 s (3×3×3 k-mesh, 2 steps) to 59 s (3×3×3 k-mesh, 11 steps) on 16 vCPUs (Intel Xeon), summing to 2.7 min.", "r²SCAN+U+rVV10 single point (12 atoms, 3×3×3 k-mesh, light settings): 19 s on 4 vCPUs (Intel Xeon).", "r²SCAN+U+rVV10 single point with band energies, 3 runs (12 atoms, 96 k-points, spin-polarised): from 13 s (bands at 13 k-points) to 47 s (bands at 59 k-points) on 16 vCPUs, summing to 98 s.", "Together these used 3.8 vCPU-hours."]}}